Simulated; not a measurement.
{"formula": "Li3Tc2O6", "space_group": "C2/m", "property": "effective masses", "method": {"name": "r²SCAN without spin–orbit coupling or phonons, as the bare bands' conductivity masses, averaged over each edge's carriers at 300 K", "program": "The DFT code and BoltzTraP2 26.3.1", "known_error": "We have no test on magnets or on bands as narrow as its holes', whose masses depend strongly on the functional, and whose real carriers often hop as small polarons."}, "notes": ["A carrier's mass is the harmonic mean over directions.", "The distance to the next band is the least at one k-point, among the states within 0.1 eV of the edge.", "The masses are averaged over magnetic domains.", "The moments are held in their order, which a real crystal may have lost at 300 K. Another order, even of nearly the same energy, can halve or double a heavy mass.", "The remaining notes are on the crystal's structure and ground state.", "r²SCAN can choose the wrong magnetic order, or give one to a crystal that really has none."], "caution": "Some of these results are doubtful; see the notes after them.", "values": {"electron_mass_mₑ": 2.1, "electron_masses_by_direction_mₑ": {"at 3° from a": 1.1, "along b": 2.5, "at 3° from the normal to the ab plane": 9.7}, "electron_density_of_states_mass_mₑ": 5.0, "effective_density_of_conduction_states_at_300_K_per_cm3": 2.8e+20, "distance_to_the_next_conduction_band_of_its_spin_eV": 0.99, "hole_mass_mₑ": 3.1, "hole_masses_by_direction_mₑ": {"at 3° from a": 1.8, "along b": 2.9, "at 3° from the normal to the ab plane": 28}, "hole_density_of_states_mass_mₑ": 6.7, "effective_density_of_valence_states_at_300_K_per_cm3": 4.3e+20, "distance_to_the_next_valence_band_of_its_spin_eV": 0.02}, "structure": {"cell": {"a": 5.07, "b": 8.565, "c": 5.069, "beta": 105.68}, "sites": [["Li", "2a", 0, 0, 0], ["Li", "4h", 0, 0.1637, 0.5], ["Tc", "4g", 0, 0.356, 0], ["O", "4i", 0.2533, 0, 0.7457], ["O", "8j", 0.2379, 0.1815, 0.2138]], "relaxed_in": "r²SCAN", "starting_structure": "a calculated one from the Open Quantum Materials Database"}, "ground_state": {"method": "r²SCAN", "program": "dft", "energy_above_hull_meV_per_atom": 55, "magnetic_order": "antiferromagnetic"}, "notes_on_the_results": {"notes": ["The gap of these bands, 0.19 eV, is well under HSE06's, 0.56, but HSE06 can overstate the gaps of such compounds, so either may be the nearer.", "The real crystal may be a metal, without these band edges.", "The magnetic cell is twice as large as the crystal's primitive cell. That folds the bands, so the next band can be the same one, brought from another wavevector.", "The remaining notes are on the crystal's structure and ground state.", "In its magnetic order, a distortion strains the crystal by up to 0.3% and shifts atoms by up to 0.04 Å, which is averaged out in the structure that is given.", "Without a U, the gap in r²SCAN of a compound with moments on an open d shell can be several times too narrow."]}, "run_times": {"this_property": ["r²SCAN single point with band energies, 6 runs (22 atoms, 192 k-points, spin-polarised): from 20 s (bands at 2 k-points) to 2.1 min (bands at 320 k-points) on 16 vCPUs (Intel Xeon), summing to 6.9 min.", "BoltzTraP2, band interpolation and Boltzmann transport (22 atoms, 8 bands, 664 irreducible k-points): 23 s on 4 vCPUs (AMD EPYC).", "Together these used 1.9 vCPU-hours."]}}